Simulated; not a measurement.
{"formula": "SrY2Au2", "space_group": "P4/mbm", "property": "electric field gradients and quadrupole couplings", "method": {"name": "r²SCAN", "program": "dft", "known_error": "These runs use's own PAW data, which differ from the ground state's."}, "notes": ["The gradients are for atoms at rest. Vzz is the tensor's principal value of largest size. A coupling is the size of eQVzz/h, for the isotope's tabulated quadrupole moment Q (Stone, IAEA, INDC(NDS)-0833, 2021).", "Spin–orbit coupling is left out, which can move the gradients at and beside Au. In our tests it moved some heavy elements' by next to nothing, and Bi's in Bi₂Se₃ by over half."], "caution": "Some of these results are doubtful; see the notes after them.", "structure": {"cell": {"a": 8.345, "c": 3.89}, "sites": [["Sr", "2a", 0, 0, 0], ["Y", "4h", 0.1516, 0.6516, 0.5], ["Au", "4g", 0.3645, 0.8645, 0]], "relaxed_in": "r²SCAN", "starting_structure": "a calculated one from the Alexandria database"}, "values": {"sites": {"Sr": {"Vzz_1e21_V_per_m2": 8.33, "asymmetry": 0.0, "isotope": "87Sr", "quadrupole_coupling_size_MHz": 61.4, "highest_NQR_line_MHz": 10.2}, "Y": {"Vzz_1e21_V_per_m2": 7.11, "asymmetry": 0.35}, "Au": {"Vzz_1e21_V_per_m2": -21.3, "asymmetry": 0.35, "Vzz_axis": "at right angles to c (towards a neighbouring Au)", "isotope": "197Au", "quadrupole_coupling_size_MHz": 282, "highest_NQR_line_MHz": 144}}}, "ground_state": {"method": "r²SCAN", "program": "dft", "energy_above_hull_meV_per_atom": 123, "magnetic_order": "none"}, "notes_on_the_results": {"notes": ["By Löwdin's projections in the DFT code, Au's d orbitals hold 9.59 electrons, and dxy + dx²−y² − (dxz + dyz)/2 − dz² is +0.01, with z along the axis of Vzz. These counts move charge from anions to cations, so they compare only between sites with like neighbours, and to about 0.03 electron. A positive imbalance makes Vzz more positive, but uneven p orbitals, which aren't counted, often outweigh it.", "The gradient at Au is less sure than the known error says. Those of linear gold(I) were 11 to 38% too small, and those of square-planar gold(III) up to 1.9 mm/s off, most of all where the measured one is near zero.", "At Sr and Y, a coarser mesh of k-points may change the gradient by up to a quarter, or by 0.04 × 10²¹ V/m² where it is small."]}, "run_times": {"this_property": ["r²SCAN single point with electric field gradients (10 atoms, 1,400 k-points): 2.5 min on 4 vCPUs (Intel Xeon).", "r²SCAN single point with electric field gradients on a coarser k-mesh as a check (10 atoms, 704 k-points): 89 s on 4 vCPUs (Intel Xeon).", "r²SCAN single point (10 atoms, 350 k-points): 41 s on 4 vCPUs (Intel Xeon).", "Together these used 19 vCPU-minutes."]}}